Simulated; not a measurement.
{"fragment": "Al(C2H5)2Cp", "formula": "AlC9H15", "abbreviations": {"Cp": "cyclopentadienyl, C5H5"}, "face": "Al₃Ti(110)", "about": "Part of a network of reactions for the thermal atomic layer deposition of Al3Ti on itself. The slab was cut from the crystal at rev-vdW-DF2's lattice (a = 3.833, c = 8.610 Å), and is 8.1 Å thick, with its lowest 57% of atoms held and Al outermost. In rev-vdW-DF2 it had the lowest surface energy of 23 endings of 9 low-index faces that aren't polar, each in its smallest cell, at chemical potentials midway between those of the film's equilibria with its two neighbouring solids. In rev-vdW-DF2's tests of this slab with Cl, CO and an adatom, a finer k-mesh than the energies' moved an energy of adsorption by up to 0.03 eV (1.9%), a wider cell (where the site was the same) by 0.007 eV (0.5%), and more held layers by 0.07 eV (4.5%), where the percentages are of those energies' mean size.", "method": "Plane-wave PAW DFT. rev-vdW-DF2 made the structures and vibrations, from starts that learned potentials proposed, and r²SCAN+rVV10, optB88-vdW and RPBE are single points on those structures. optB88-vdW is close kin to rev-vdW-DF2, so their agreement shows little, and RPBE has no dispersion, so it binds large fragments too weakly. A star marks what is adsorbed. Each fragment is alone in its cell on a clean face, where a film that grows is crowded and rough. Energies are electronic, with no zero-point energy unless they say so. The slab is Al88Ti24, with its lowest 64 atoms held, in a cell of 1.87 nm² by 27.5 Å, with a dipole correction. Its k-mesh is 2×2 shifted for structures and 2×2 shifted for energies, which are extrapolated from a Gaussian smearing of 0.2 eV. Each energy had a search for lower electronic states. rev-vdW-DF2's also tested for a magnet, and the other methods have spin only where it found one. Free molecules and solids were relaxed in rev-vdW-DF2 too, in cells and meshes of their own, and each method has one cutoff for them and the slab. Atoms count as bonded within 1.22 times the sum of their covalent radii plus 0.1 Å, and hollows of different stacking aren't told apart. Wavenumbers are with the slab held still, so by the reduced mass the stretch of a bond to one of its atoms is too low, by up to about half where that atom is much the lighter.", "search": "The learned potential PET-MAD relaxed 112 starts, which were made by docking it at random sites. It then tried 96 changes to the lowest. Another learned potential relaxed 144 more starts. DFT relaxed 4 of the proposed structures.", "known_errors": ["Against 9 binding energies of H, O and small molecules on Ru, Rh and Ir, derived from measurements, the mean absolute error was 0.33 eV (29% of the mean size) in rev-vdW-DF2, 0.49 (43%) in r²SCAN+rVV10, 0.33 (29%) in optB88-vdW and 0.29 (25%) in RPBE. In rev-vdW-DF2, all of them were too strong. RPBE's error is mostly that of NH₃ and two alkanes, which it binds too weakly or not at all. In rev-vdW-DF2, 7 differences between them of over 0.2 eV (0.61 on average) were 25% off, and 100% had the right sign. So rev-vdW-DF2 missed our pass mark (0.2 eV and 25%, with differences under 50% off and 85% right in sign). Trends between faces are barely tested. No measured case had a halogen, a precursor or a large ligand, or was on Mo or a compound.", "In all 26 whole reactions that were checked against tabulated enthalpies (of metal halides, carbonyls and RuO₄), all four methods put the way from the gaseous precursor to the film too far uphill, by a mean 1.6 to 1.9 eV a molecule (47% to 57% of the mean size). Their spread doesn't show this error, and how it's shared among the steps is unknown.", "A random 75 early fragments were searched again, about three times as hard and from another seed. In rev-vdW-DF2 that found a state over 0.1 eV lower (3% of a mean formation energy) in 6 of them, by at most 0.8 eV. The larger ones among them had had about 50 to 65 starts on PET-MAD, where later ones have 112."], "first_starts_that_became_something_else_on_PET-MAD": {"Al(C2H5)(Cp)* + C2H5*": 10, "Al(C2H5)2* + (Cp)*": 2, "Al(C2H5)* + (Cp)* + C2H5*": 1, "Al(cyclo[CH(CH3)CHCHCHCHCH])(C2H5)* + H*": 1, "others": 1}, "adsorption_energy_eV": {"reaction": "Al(C2H5)2Cp(g) → Al(C2H5)2(Cp)*", "rev-vdW-DF2": -1.11, "r²SCAN+rVV10": -1.12, "optB88-vdW": -1.11, "RPBE": 0.31, "range": "1.43 eV, 157% of their mean size (0.01 eV without RPBE)", "signs": "differ, but only by RPBE's"}, "formation_energy_eV": {"reaction": "Al(solid) + 9 CH4(g) → Al(C2H5)2(Cp)* + 10.5 H2(g)", "rev-vdW-DF2": 7.52, "r²SCAN+rVV10": 8.54, "optB88-vdW": 7.3, "RPBE": 10.05, "range": "2.75 eV, 33% of their mean size (1.24 eV without RPBE)", "signs": "agree"}, "desorption": {"about": "Whole, by detailed balance with an ideal gas, assuming that every collision sticks with no barrier, on 15 sites a nm². It may react sooner. The adsorbate's atoms vibrate harmonically on a rigid slab, with imaginary modes and those under 50 cm⁻¹ raised to that, which understates the entropy of what is loosely bound.", "°C": [200, 300, 400], "rev-vdW-DF2_zero_point_change_on_adsorbing_eV": -0.0, "free_energy_of_adsorption_at_10_Pa_eV": {"rev-vdW-DF2": [0.33, 0.62, 0.91], "r²SCAN+rVV10": [0.32, 0.61, 0.9], "optB88-vdW": [0.32, 0.62, 0.91]}, "log10_rate_constant_per_s": {"rev-vdW-DF2": [7.3, 9.2, 10.5], "r²SCAN+rVV10": [7.2, 9.1, 10.5], "optB88-vdW": [7.3, 9.2, 10.5], "range": [0.1, 0.1, 0.0]}, "unbound_at_this_structure_or_too_weakly_bound_for_a_rate_in": ["RPBE"]}, "in_rev-vdW-DF2": {"bonded": "Al to 2 Al and 1 Ti; C to 1 Al (×2)", "bonds_to_the_slab_Å": {"Al1–Al(s)": [2.91, 2.93], "Al1–Ti(s)": [3.14], "C20–Al(s)": [2.55], "C22–Al(s)": [2.49]}, "own_bonds_Å": {"Al1–C2": 2.04, "C2–C5": 1.54, "Al1–C9": 2.05, "C9–C12": 1.54, "Al1–C16": 2.23, "C16–C18": 1.43, "C18–C20": 1.4, "C20–C22": 1.44, "C16–C24": 1.43, "C22–C24": 1.4}, "bader_charge_e": -0.61, "bader_charges_e": {"Al1": 1.68, "C2": -0.65, "C5": 0.03, "C9": -0.65, "C12": 0.04, "C16": -0.36, "C18": -0.1, "C20": -0.21, "C22": -0.24, "C24": -0.1}, "work_function_eV": {"clean": 4.31, "with_it": 4.11}, "d_band_centre_of_the_bonded_atoms_when_clean_eV": 1.23, "largest_move_of_a_slab_atom_Å": 0.12, "wavenumbers_cm-1": "34 49 55 66 81 89 99 107 123 146 159 165 175 185 202 252 260 272 320 456 508 562 579 582 609 746 748 765 819 825 861 864 900 913 925 935 963 967 981 1012 1046 1050 1111 1160 1167 1234 1236 1241 1340 1351 1358 1358 1370 1377 1411 1429 1440 1448 1455 1461 2807 2837 2884 2890 2926 2928 2974 2978 3001 3009 3094 3103 3113 3122 3127", "poses_and_their_eV_above_it_on_the_structures_mesh": [["Al to 2 Al and 1 Ti; C to 1 Al (×2)", 0.0], ["no bond to the slab", 0.41]], "structure_Å": "Al1 0.00 0.00 1.92; C2 -0.84 1.70 2.69; H3 -1.80 1.88 2.17; H4 -0.21 2.58 2.43; C5 -1.09 1.75 4.21; H6 -0.17 1.61 4.79; H7 -1.51 2.73 4.51; H8 -1.81 0.99 4.53; C9 1.87 -0.36 2.68; H10 2.61 0.37 2.29; H11 2.21 -1.34 2.30; C12 2.02 -0.32 4.21; H13 1.78 0.67 4.62; H14 1.37 -1.06 4.71; H15 3.05 -0.56 4.52; C16 -1.07 -1.43 3.26; H17 -0.62 -0.82 4.05; C18 -2.46 -1.35 2.90; H19 -3.12 -0.51 3.10; C20 -2.82 -2.56 2.29; H21 -3.83 -2.84 1.99; C22 -1.67 -3.42 2.29; H23 -1.67 -4.47 2.02; C24 -0.61 -2.73 2.91; H25 0.38 -3.13 3.11; Ti(s) -0.29 -0.44 -1.18; Al(s) 2.14 0.40 -0.04; Al(s) -0.03 2.13 -0.06; Al(s) -2.69 -1.24 0.11; Al(s) -0.54 -2.96 0.12"}, "run_times": ["a search for a fragment's poses with the learned potential PET-MAD (137 atoms): 1,310 s on 16 vCPUs (AMD EPYC).", "relaxations with a learned potential, and not DFT (137 atoms): 49 s on one shared H100.", "rev-vdW-DF2 relaxation of a slab, 5 runs (112 to 137 atoms): 39 to 1,024 s each on 16 vCPUs (AMD EPYC, Intel Xeon).", "rev-vdW-DF2 single point on a slab, with a search for lower electronic states, 3 runs (112 to 137 atoms): 21 to 200 s each on 16 vCPUs (AMD EPYC).", "r²SCAN+rVV10 single point on a slab, with a search for lower electronic states, 2 runs (112 to 137 atoms): 104 to 121 s each on 16 vCPUs (AMD EPYC).", "optB88-vdW single point on a slab, with a search for lower electronic states, 2 runs (112 to 137 atoms): 41 to 182 s each on 16 vCPUs (AMD EPYC, Intel Xeon).", "RPBE single point on a slab, with a search for lower electronic states, 2 runs (112 to 137 atoms): 27 to 30 s each on 16 vCPUs (AMD EPYC).", "rev-vdW-DF2 force constants of an adsorbate by finite differences in the DFT code, 5 runs (137 atoms): 556 to 825 s each on 16 vCPUs (AMD EPYC, Intel Xeon)."]}